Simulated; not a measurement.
{"formula": "AgTaMoO6", "space_group": "P-31c", "property": "refractive index and optical absorption", "method": {"name": "r²SCAN by independent particles, moved to HSE06's gap, without excitons, local fields, phonons or spin–orbit coupling", "program": "dft", "known_error": "In our tests on 54 crystals with direct gaps over 1.2 eV, it missed the refractive index measured below the gap by 3% on average, while Abbe numbers were about a quarter too high, and absorption near the edge was often only half the measured."}, "notes": ["The onsets share the error of HSE06's gap. In our tests on 25 oxides of early transition metals to which it gave 2 to 4 eV, HSE06 missed the measured gap, mostly an edge of absorption, by 0.4 eV on average, and was usually too wide.", "Coordinates of k are in the reciprocal axes of the conventional cell.", "The remaining notes are on the crystal's structure and ground state.", "r²SCAN puts Cu's and Ag's filled d levels too high, so such a compound's gap is typically 0.8 to 1.5 eV too narrow, and can close."], "structure": {"cell": {"a": 5.22, "c": 9.904}, "sites": [["Ag", "2b", 0, 0, 0], ["Ta", "2c", "1/3", "2/3", 0.25], ["Mo", "2d", "2/3", "1/3", 0.25], ["O", "12i", 0.0088, 0.3844, 0.6415]], "relaxed_in": "r²SCAN", "starting_structure": "a calculated one from the Alexandria database"}, "values": {"refractive_index_at_long_wavelengths": 2.52, "electronic_permittivity": 6.33, "refractive_index_at_589_nm": 2.88, "refractive_index_at_589_nm_by_polarisation": {"across c": 2.87, "along c": 2.9}, "birefringence_at_long_wavelengths": 0.086, "birefringence_at_589_nm": 0.029, "abbe_number": null, "onset_of_direct_absorption_at_1_per_μm_eV": 2.31, "onset_above_band_gap_eV": 0.23, "onset_of_direct_absorption_at_10_per_μm_eV": 2.62, "direct_absorption_at_589_nm_per_μm": 0, "efficiency_of_an_ideal_solar_cell_0.5_μm_thick_by_direct_absorption_percent": 14.6}, "ground_state": {"method": "r²SCAN", "program": "dft", "energy_above_hull_meV_per_atom": 95, "magnetic_order": "none"}, "notes_on_the_results": {"notes": ["Every transition is moved up by 0.92 eV, which makes the least direct gap 2.26 eV, as in HSE06. The band gap in HSE06 is 2.08 eV, and without phonons nothing is absorbed between the two.", "The transition across r²SCAN's least direct gap, at a point near k = (0.37, 0.25, 0.27), is weak: its Kane energy 2|p|²/m is 0.01 eV, as a mean over polarisations (0.00 across c and 0.04 along c). No transition at that point up to 3.0 eV higher has a mean Kane energy of 1 eV.", "Some polarisation reaches 1 per μm at 2.28 eV, and at 2.37 eV all of them do, a spread of 0.08 eV. By axis, it is first reached at 2.37 eV across c and 2.28 eV along c.", "Up to 9 eV, the mean ε₂, smoothed by 0.1 eV, has peaks of 9.1 at 3.1 eV, 7.1 at 5.3 eV and 5.0 at 7.4 eV.", "The mean index rises by 0.5140 from 656 to 486 nm, for an Abbe number of 3.7, which doesn't count, since the crystal absorbs at or near those wavelengths.", "Sunlight (AM1.5G) offers 12.9 mA/cm² above the band gap of 2.08 eV, of which a film 500 nm thick on a mirror, with no reflection at its front, absorbs 9.0 by direct transitions. With only the radiative loss of a perfect absorber with that gap, a film's efficiency would be 14.6%."]}, "run_times": {"this_property": ["HSE06 single point with band energies (18 atoms, 75 k-points, bands at 5 k-points): 36 s on 16 vCPUs (AMD EPYC).", "r²SCAN single point with independent-particle optics (18 atoms, 75 k-points, 154 bands, k·p interpolation between the k-points): 65 s on 4 vCPUs (AMD EPYC).", "r²SCAN single point with independent-particle optics (18 atoms, 75 k-points, 1 k-point for the optics, 44 empty bands): 17 s on 4 vCPUs (AMD EPYC).", "Together these used 15 vCPU-minutes."]}}